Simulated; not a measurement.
{"step": "Mo(CO)* → Mo* + CO*", "face": "Mo(321)", "about": "Part of a network of reactions for the thermal atomic layer deposition of Mo on itself. The slab was cut from the crystal at rev-vdW-DF2's lattice (a = 3.149 Å), and is 8.2 Å thick, with its lowest 45% of atoms held. It has narrow (110) terraces, between close-packed steps. In rev-vdW-DF2's tests of this slab with Cl, CO and an adatom, a finer k-mesh than the energies' moved an energy of adsorption by up to 0.02 eV (0.9%), a wider cell (where the site was the same) by 0.010 eV (0.5%), and more held layers by 0.007 eV (0.4%), where the percentages are of those energies' mean size.", "method": "Plane-wave PAW DFT in our DFT code. rev-vdW-DF2 made the structures and vibrations, from starts that learned potentials proposed, and r²SCAN+rVV10, optB88-vdW and RPBE are single points on those structures. optB88-vdW is close kin to rev-vdW-DF2, so their agreement shows little, and RPBE has no dispersion, so it binds large fragments too weakly. A star marks what is adsorbed. Each fragment is alone in its cell on a clean face, where a film that grows is crowded and rough. Energies are electronic, with no zero-point energy unless they say so. The slab is Mo66, with its lowest 30 atoms held, in a cell of 1.11 nm² by 25 Å, with a dipole correction. Its k-mesh is 2×2 shifted for structures and 3×3 for energies, which are extrapolated from a Gaussian smearing of 0.2 eV. Each energy had a search for lower electronic states. rev-vdW-DF2's also tested for a magnet, and the other methods have spin only where it found one. Wavenumbers are with the slab held still, so by the reduced mass the stretch of a bond to one of its atoms is too low, by up to about half where that atom is much the lighter. Reactants and products are each at their lowest found, and apart, from runs that aren't among those timed here. Atoms count as bonded within 1.22 times the sum of their covalent radii plus 0.1 Å, and hollows of different stacking aren't told apart.", "search": "The learned potential PET-MAD began 18 scans and 40 guesses with the bonds half made, and refined the lowest, which it also tried at 24 other places. Another learned potential climbed from 32 copies of the lowest tops. DFT tried 4 of the lowest paths, and a lower one may exist. Moves between sites and conformers are taken to be faster than the step. One calculator jumped between all these structures, which is the likely cause of any warning on its trajectory's energy.", "known_errors": ["Against 15 barriers of small molecules on Ru, Rh, Ir and NiAl, derived from measurements (three are those of functionals that match molecular beams, one of them RPBE), the mean absolute error was 0.41 eV (46% of the mean size) in rev-vdW-DF2, 0.50 (55%) in r²SCAN+rVV10, 0.35 (39%) in optB88-vdW and 0.16 (18%) in RPBE. On average rev-vdW-DF2 put the 7 from the gas 0.56 eV (77%) too low, the 5 splittings on the surface 0.29 eV (31%) too low and the 3 recombinations 0.28 eV (22%) too high. In rev-vdW-DF2, 29 differences between them of over 0.2 eV (0.87 on average) were 58% off, and 86% had the right sign. So rev-vdW-DF2 missed our pass mark (0.2 eV and 25%, with differences under 50% off and 85% right in sign). RPBE met it. Trends between faces are barely tested. No measured case had a halogen, a precursor or a large ligand, or was on Mo or a silicide.", "In all 26 whole reactions that were checked against tabulated enthalpies (of metal halides, carbonyls and RuO₄), all four methods put the way from the gaseous precursor to the film too far uphill, by a mean 1.6 to 1.9 eV a molecule (47% to 57% of the mean size). Their spread doesn't show this error, and how it's shared among the steps is unknown.", "A random 162 steps were searched again on PET-MAD alone, about three times as hard and from another seed. In rev-vdW-DF2 its top was over 0.1 eV lower (about 14% of a typical barrier) in 24, and that much higher in 11. Only 10 of the lower ones were converged saddles that lead to the products, and those were at most 0.5 eV lower.", "As a test of the program alone, VASP made r²SCAN+rVV10 single points on the same structures for 1099 steps of smaller fragments without spin. Its barriers differed from our DFT code's by a mean 0.004 eV (0.6% of their mean size), and by at most 0.03."], "outcome": "The top is a saddle that was converged on DFT's forces, with a negative curvature along its mode. DFT relaxations from its two sides gave the structures before and after it. Those could stop at 0.05 eV/Å, so either may be a shelf and no true minimum.", "top_above_the_reactants_eV": {"rev-vdW-DF2": 0.49, "r²SCAN+rVV10": 0.66, "optB88-vdW": 0.35, "RPBE": 0.07, "range": "0.59 eV, 150% of their mean size (0.31 eV without RPBE)"}, "reaction_energy_eV": {"rev-vdW-DF2": 0.22, "r²SCAN+rVV10": 0.35, "optB88-vdW": 0.16, "RPBE": 0.07, "range": "0.28 eV, 140% of their mean size (0.19 eV without RPBE)", "signs": "agree"}, "rates": {"about": "By transition-state theory, at kT/h over the highest in free energy of the top and the two sides, with no tunnelling, diffusion or count of equivalent paths. Where two fragments meet, a constant is per site, and is to be multiplied by both coverages. The adsorbate's atoms vibrate harmonically on a rigid slab, with imaginary modes and those under 50 cm⁻¹ raised to that, which understates the entropy of what is loosely bound.", "°C": [200, 300, 400], "forward": {"rev-vdW-DF2_zero_point_change_to_the_top_eV": 0.02, "rev-vdW-DF2_prefactor_over_the_top_at_300_°C_per_s": "2.9e+13", "log10_rate_constant_per_s": {"rev-vdW-DF2": [8.0, 9.0, 9.6], "r²SCAN+rVV10": [6.2, 7.5, 8.4], "optB88-vdW": [9.5, 10.2, 10.7], "RPBE": [12.4, 12.6, 12.8], "range": [6.2, 5.1, 4.4], "range_without_RPBE": [3.3, 2.7, 2.3]}}, "backward": {"rev-vdW-DF2_zero_point_change_to_the_top_eV": 0.03, "rev-vdW-DF2_prefactor_over_the_top_at_300_°C_per_s": "6.6e+12", "log10_rate_constant_per_s": {"rev-vdW-DF2": [9.7, 10.2, 10.6], "r²SCAN+rVV10": [9.2, 9.9, 10.3], "optB88-vdW": [10.5, 10.9, 11.2], "RPBE": [12.5, 12.6, 12.6], "range": [3.3, 2.7, 2.3], "range_without_RPBE": [1.3, 1.0, 0.9]}}}, "in_rev-vdW-DF2": {"apart": {"Mo(CO)*": "Mo to 6 Mo; C to 4 Mo; O to 3 Mo", "Mo*": "Mo to 6 Mo", "CO*": "C to 4 Mo; O to 1 Mo"}, "along_the_path": {"before": {"eV_against_the_top_on_the_structures_mesh": -0.17, "parting_Mo1–C2_Å": 2.23, "bonded": "Mo to 6 Mo; C to 1 Mo"}, "top": {"eV_against_the_top_on_the_structures_mesh": 0.0, "parting_Mo1–C2_Å": 2.79, "bonded": "Mo to 6 Mo; C to 1 Mo"}, "after": {"eV_against_the_top_on_the_structures_mesh": -0.1, "parting_Mo1–C2_Å": 3.79, "bonded": "Mo to 6 Mo; C to 2 Mo; O to 1 Mo"}}, "at_the_top": {"bonds_to_the_slab_Å": {"Mo1–Mo(s)": [2.4, 2.65, 2.69, 2.84, 2.94, 3.03], "C2–Mo(s)": [2.01]}, "own_bonds_Å": {"C2–O3": 1.18}, "bader_charge_e": -0.55, "bader_charges_e": {"Mo1": 0.02, "C2": 0.55, "O3": -1.12}, "work_function_eV": {"clean": 4.45, "with_it": 4.69}, "d_band_centre_of_the_bonded_atoms_when_clean_eV": -0.2, "largest_move_of_a_slab_atom_Å": 0.14, "wavenumbers_cm-1": "56i 48 87 106 207 348 367 409 1804", "structure_Å": "Mo1 0.00 0.00 0.72; C2 -2.54 0.55 1.74; O3 -2.31 1.20 2.70; Mo(s) 1.29 -1.72 -1.40; Mo(s) -0.75 0.17 -1.54; Mo(s) 0.22 2.57 -0.69; Mo(s) 2.20 0.68 -0.67; Mo(s) -2.70 -0.60 0.10; Mo(s) -0.71 -2.46 0.05"}}, "run_times": ["a search for a fragment's poses with the learned potential PET-MAD (69 atoms): 932 s on 16 vCPUs (Intel Xeon).", "a search for a step's saddles with the learned potential PET-MAD (69 atoms): 644 s on 16 vCPUs (AMD EPYC).", "rev-vdW-DF2 search for a saddle and its ends in our DFT code, with the learned potential PET-MAD choosing the steps, 2 runs (69 atoms): 515 to 754 s each on 16 vCPUs (AMD EPYC).", "rev-vdW-DF2 relaxation of a slab in our DFT code (66 atoms): 29 s on 16 vCPUs (AMD EPYC).", "rev-vdW-DF2 single point on a slab in our DFT code, with a search for lower electronic states, 3 runs (66 to 69 atoms): 16 to 300 s each on 16 vCPUs (AMD EPYC).", "r²SCAN+rVV10 single point on a slab in our DFT code, with a search for lower electronic states, 2 runs (66 to 69 atoms): 117 to 489 s each on 16 vCPUs (AMD EPYC, Intel Xeon).", "optB88-vdW single point on a slab in our DFT code, with a search for lower electronic states, 2 runs (66 to 69 atoms): 36 to 52 s each on 16 vCPUs (AMD EPYC).", "RPBE single point on a slab in our DFT code, with a search for lower electronic states, 2 runs (66 to 69 atoms): 34 to 61 s each on 16 vCPUs (AMD EPYC, Intel Xeon).", "searches for saddles and their ends with a learned potential, and not DFT (69 atoms): 40 s on one shared H100.", "rev-vdW-DF2 force constants of an adsorbate by finite differences in our DFT code (69 atoms): 309 s on 16 vCPUs (AMD EPYC)."]}